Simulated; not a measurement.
{"formula": "GeTe", "space_group": "R3m", "property": "a dopant's or impurity's charge states, levels and formation energy", "of": {"defect": "C on Te's site"}, "series": ["Guests on Te's site in GeTe (R3m)", "C on Te's site in different crystals"], "results": {"r²SCAN+rVV10": {"method": {"name": "r²SCAN+rVV10 supercell at one k-point, searched from several starting structures in PBEsol, corrected for its size, and set against HSE06's band edges, with the energies of the states that are stable or nearly so from a larger supercell of 100 atoms at four k-points", "program": "VASP 6.6.1 for the supercells and the alignment of the band edges, and our DFT code for the host's permittivities, gap in HSE06 and competing phases, with our own scripts for the search, the relaxations and the size correction", "known_error": "As it's run here, against 16 measured levels of s and p elements on a site (12 in Si or Ge), this method was 0.09 eV off on average, or 7% of the gap (34% at worst), where guessing mid-gap is 31% off. That passed our mark. It gave no value for 2 more. For impurities of all sorts it missed our pass mark in Ge, since it lacked over a fifth of the levels and it often mistook the change from one guest to another: 29 levels were 24% of the gap off on average, and mostly too high. The tests of the method as it's run here weren't blind: the calculation, and our rules for which values count, were refined after results on those cases had been seen, though nothing was fitted to them. Formation energies were checked only for 8 interstitial 3d metals in Si, and were 0.43 eV (16%) from measured ones on average, and mostly too low.", "formation_energies": "They are VASP's, all raised by 0.03 eV, which is our DFT code's difference from it on single points at a charge of −2, each with its own elements. That is because VASP's PAW files here are lighter."}, "values": {"host_band_gap_in_HSE06_eV": 0.72, "stable_charges": [0, -1, -2], "further_charges_may_be_stable": true, "transition_levels": [{"charges": "0/-1", "rests_on": "a hydrogen-like model with r²SCAN's band mass", "above_valence_band_eV": 0.0, "below_conduction_band_eV": 0.72, "kind": "shallow acceptor"}, {"charges": "-1/-2", "rests_on": "a hydrogen-like model with r²SCAN's band mass", "above_valence_band_eV": 0.0, "below_conduction_band_eV": 0.72, "kind": "shallow acceptor"}], "formation_energy_with_fermi_level_at_valence_band_top_eV": {"0": 3.67, "-1": 3.67, "-2": 3.68}, "formation_energy_with_fermi_level_in_mid_gap_eV": 2.96, "growth_for_these_energies": {"favours_the_defect": "most", "chemical_potentials_from_elements_at_0_K_eV": {"C": 0.0, "Te": -0.08}, "in_equilibrium_with": ["elemental C", "elemental Ge"]}}, "bader_charges": {"method": "Bader's partition of r²SCAN+rVV10's density in our DFT code, on VASP's structures and spins, in units of e. They are usually much smaller than formal charges.", "by_the_cell's_charge": {"−2": {"guest": -1.47, "atom_that_it_replaces": -0.39, "nearest_neighbours": [{"element": "Ge", "count": 4, "mean_charge": 0.56, "in_the_perfect_crystal": 0.39}]}}}, "second_code": {"method": "Our DFT code repeated the stable states in r²SCAN+rVV10 as single points on VASP's structures and spins, with its own PAW files and its own energies of the elements. It then searched each for a lower electronic state, with the spin free and the atoms held. The structures, the band edges, any change in a larger supercell and any hydrogen-like estimate are taken from the first calculation, so those aren't checked.", "formation_energy_from_the_elements_in_mid_gap": {"VASP_eV": 3.01, "dft_eV": 3.04, "difference_as_percent": 0.9}, "search_by_charge": {"−2": "It found no state more than 0.05 eV lower."}}}, "HSE06": {"method": {"name": "HSE06 supercell at one k-point, with the atoms relaxed from where r²SCAN+rVV10 left them after a search in PBEsol, and corrected for its size, with r²SCAN+rVV10's changes of energy in a larger supercell of 100 atoms at four k-points", "program": "Our DFT code, after the semilocal runs in VASP 6.6.1, with our own scripts for the search, the relaxations and the size correction", "known_error": "As it's run here, against 18 measured levels of s and p elements on a site (13 in Si or Ge), this method was 0.08 eV off on average, or 9% of the gap (36% at worst), and mostly too high, where guessing mid-gap is 32% off. That passed our mark. For impurities of all sorts it missed our pass mark in Ge, since it lacked over a fifth of the levels and it often mistook the change from one guest to another: 30 levels were 24% of the gap off on average, and mostly too high. The tests of the method as it's run here weren't blind: the calculation, and our rules for which values count, were refined after results on those cases had been seen, though nothing was fitted to them."}, "values": {"host_band_gap_eV": 0.72, "stable_charges": [0, -1, -2], "further_charges_may_be_stable": true, "transition_levels": [{"charges": "0/-1", "rests_on": "a hydrogen-like model with r²SCAN's band mass", "above_valence_band_eV": 0.0, "below_conduction_band_eV": 0.72, "kind": "shallow acceptor"}, {"charges": "-1/-2", "rests_on": "a hydrogen-like model with r²SCAN's band mass", "above_valence_band_eV": 0.0, "below_conduction_band_eV": 0.72, "kind": "shallow acceptor"}]}}, "DD-RSH-CAM": {"method": {"name": "DD-RSH-CAM supercell at one k-point, with the atoms relaxed from where r²SCAN+rVV10 left them after a search in PBEsol, and corrected for its size, with r²SCAN+rVV10's changes of energy in a larger supercell of 100 atoms at four k-points", "program": "Our DFT code, after the semilocal runs in VASP 6.6.1, with our own scripts for the search, the relaxations and the size correction", "known_error": "As it's run here, against 16 measured levels of s and p elements on a site (13 in Si or Ge), this method was 0.10 eV off on average, or 10% of the gap (42% at worst), and mostly too high, where guessing mid-gap is 31% off. That passed our mark. It gave no value for 2 more. For impurities of all sorts it missed our pass mark in Ge, since it lacked over a fifth of the levels and it often mistook the change from one guest to another: 30 levels were 23% of the gap off on average, and mostly too high. The tests of the method as it's run here weren't blind: the calculation, and our rules for which values count, were refined after results on those cases had been seen, though nothing was fitted to them."}, "values": {"host_band_gap_eV": 0.54, "stable_charges": [0, -1, -2], "further_charges_may_be_stable": true, "transition_levels": [{"charges": "0/-1", "rests_on": "a hydrogen-like model with r²SCAN's band mass", "above_valence_band_eV": 0.0, "below_conduction_band_eV": 0.54, "kind": "shallow acceptor"}, {"charges": "-1/-2", "rests_on": "a hydrogen-like model with r²SCAN's band mass", "above_valence_band_eV": 0.0, "below_conduction_band_eV": 0.54, "kind": "shallow acceptor"}]}}}, "agreement": "The functionals r²SCAN+rVV10, HSE06 and DD-RSH-CAM agree that this defect can turn negative (an acceptor level), and that it is stable at a charge of 0, −1 and −2. A level counts here however deep it is, and needn't dope the crystal. Further charges may be stable in each. Of the levels that can be compared, (0/−1) differs most: r²SCAN+rVV10, HSE06 and DD-RSH-CAM make it shallow by the same hydrogen-like model, and differ by under 1% of the gap. These results aren't independent: the hybrids start from r²SCAN+rVV10's structures and spins, or from each other's, and try no other charge, and r²SCAN+rVV10 takes HSE06's band edges.", "formation_energy_from_the_elements_in_mid_gap": {"about": "The guest comes from its element at 0 K, and any atom that it replaces returns to its own, so no compound limits their chemical potentials. The Fermi level is in the middle of HSE06's gap, and each method has its own lowest charge there. The elements have r²SCAN's structures and magnetic orders in each method, but for weak moments and moves worth under 0.05 eV, and any change that r²SCAN found in a larger supercell is added in each. Unless it's noted otherwise, the r²SCAN and rev-vdW-DF2 values are VASP's, shifted by our DFT code's difference from it on single points in r²SCAN. The HSE06 value comes from the same code and supercells as its levels, with no dispersion forces. The rev-vdW-DF2 value comes from single points in VASP on r²SCAN's structures and spins, at each charge within 0.5 eV of the lowest in r²SCAN. HSE06's and rev-vdW-DF2's formation energies haven't been checked against measurements.", "r²SCAN+rVV10": {"program": "VASP, shifted towards our DFT code", "charge": -2, "energy_eV": 3.04}, "HSE06": {"program": "our DFT code", "charge": -2, "energy_eV": 3.15, "by_charge_with_fermi_level_at_valence_band_top_eV": {"−2": 3.87}}, "rev-vdW-DF2": {"program": "VASP, shifted towards our DFT code", "charge": -2, "energy_eV": 2.94}, "agreement": {"on_the_sign": "they agree", "spread_eV": 0.21, "spread_as_percent_of_the_mean_size": 7}}, "explaining_quantities": {"about": "These are for the first supercell, and the charges that came out stable, except those whose energy is only an estimate. Each functional relaxes from the last one's structure, and stops once it's predicted to gain under 8 meV more (16 in r²SCAN, after its first step), so distances may be a few hundredths of an Å off its own minimum, or still the last one's. One k-point can split bonds that should be equal, by as much as 6% for a soft centre in a narrow gap, and so a splitting of that size doesn't show a real distortion. A guest's move off its site may be false too. Orbitals are Kohn–Sham ones at the supercell's one k-point, which misses the band edges, and count from that functional's own valence-band top with no correction for the cell's charge, so they aren't transition levels. The nearest atoms needn't all be bonded.", "host_band_edges_on_r²SCAN+rVV10's_structure_with_the_mean_potentials_aligned": {"r²SCAN+rVV10": {"valence_band_top_eV": 0.0, "conduction_band_bottom_eV": 0.52}, "HSE06": {"valence_band_top_eV": -0.11, "conduction_band_bottom_eV": 0.61}}, "host_static_permittivity_in_r²SCAN_principal_values": [39.2, 105.8, 105.8], "r²SCAN+rVV10": {"moments_and_shares": "within VASP's atomic spheres", "nearest_atoms_of_the_replaced_atom_Å": {"Ge": [2.81, 2.86, 2.86, 3.17, 3.18, 3.22]}, "by_charge": {"-2": {"nearest_atoms_Å": {"Ge": [2.07, 2.07, 2.08, 2.08, 3.73, 3.73]}, "guest_off_its_site_Å": 0.59, "largest_move_of_a_host_atom_Å": 1.29, "the_cell's_moment_μB": 0, "highest_filled_orbital": {"eV": -0.33, "percent_on_the_guest": 1}, "lowest_empty_orbital": {"eV": 0.76, "percent_on_the_guest": 2}}}}, "HSE06": {"moments_and_shares": "Hirshfeld's and Voronoi's, in our DFT code", "nearest_atoms_of_the_replaced_atom_Å": {"Ge": [2.8, 2.85, 2.85, 3.18, 3.18, 3.23]}, "by_charge": {"-2": {"nearest_atoms_Å": {"Ge": [2.06, 2.07, 2.08, 2.08, 3.75, 3.75]}, "guest_off_its_site_Å": 0.58, "largest_move_of_a_host_atom_Å": 1.29, "the_cell's_moment_μB": 0, "highest_filled_orbital": {"eV": -0.4, "percent_on_the_guest": 1}, "lowest_empty_orbital": {"eV": 1.02, "percent_on_the_guest": 2}}}}, "DD-RSH-CAM": {"moments_and_shares": "Hirshfeld's and Voronoi's, in our DFT code", "nearest_atoms_of_the_replaced_atom_Å": {"Ge": [2.82, 2.87, 2.86, 3.17, 3.17, 3.21]}, "by_charge": {"-2": {"nearest_atoms_Å": {"Ge": [2.06, 2.07, 2.09, 2.09, 3.73, 3.73]}, "guest_off_its_site_Å": 0.59, "largest_move_of_a_host_atom_Å": 1.3, "the_cell's_moment_μB": 0, "highest_filled_orbital": {"eV": -0.38, "percent_on_the_guest": 1}, "lowest_empty_orbital": {"eV": 0.82, "percent_on_the_guest": 3}}}}}, "structure": {"host": {"relaxed_in": "r²SCAN+rVV10", "relaxed_by": "our DFT code", "cell": {"a": 4.171, "c": 10.808}, "sites": [["Ge", "3a", 0, 0, 0], ["Te", "3a", 0, 0, 0.4678]], "starting_structure": "a calculated one from the Materials Project"}, "defect_in_r²SCAN+rVV10": {"supercell_vectors_Å": [[0.0, 0.0, -10.808], [10.428, 6.021, -3.603], [0.0, -12.042, -3.603]], "the_16_nearest_atoms_from_the_guest_by_charge_Å": {"-2": [["Ge", 1.67, 0.96, -0.75], ["Ge", -1.06, -0.61, 1.67], ["Ge", 0.13, -1.86, -0.93], ["Ge", -1.54, 1.05, -0.93], ["Ge", 2.39, -1.1, 2.64], ["Ge", 0.25, 2.62, 2.64], ["Te", -1.84, -1.07, -3.17], ["Te", -3.87, 0.11, 0.54], ["Te", -1.84, -3.41, 0.55], ["Te", 0.27, 2.54, -3.1], ["Te", 2.33, -1.04, -3.1], ["Te", -1.79, 3.72, 0.5], ["Te", 2.33, -3.42, 0.5], ["Te", 2.3, 3.71, 0.55], ["Te", 4.37, 0.13, 0.55], ["Te", -1.8, 1.37, 4.09]]}}}, "notes": {"on all the methods": ["Charges from 0 to −2 were calculated, in a supercell of 50 atoms whose images lie 10.8 Å apart. There, at one mean-value k-point, away from Γ, VASP relaxed 55 defect structures with PBEsol, and then, with r²SCAN+rVV10, the best at each charge that the defect held. A relaxation stops, often at its first step in the second functional, once it is predicted to gain under 4 meV more in the first or 8 meV in the second (16 after its first step), and that gain is counted. One that runs out of steps may have up to 50 meV left. The size correction (after Kumagai and Oba) uses a static permittivity of 39 to 106 by axis. Of the structures in PBEsol, 36 began from random distortions, at charges of 0, −1 and −2, and eight of these came to no usable end. Where PBEsol left other forms near the best there, the lowest few were relaxed in r²SCAN+rVV10 too. Last, two in PBEsol began from the best structure of a nearby charge. That stage, with its finds carried to nearby charges, lowered the first supercell's own state by 0.22 eV at −2.", "No run was made at a positive charge, since the search stops where PBEsol shows no level of the defect's own for more holes, so such a state isn't ruled out.", "Only the nearest neighbours are listed, so longer bonds may be left out.", "Every value leaves out spin–orbit coupling, which in r²SCAN+rVV10 narrows the host's gap by 0.10 eV (20%).", "The host was relaxed with its symmetry kept. On a coarser k-mesh that both codes took, VASP's gap with the supercell's PAW files differs from our DFT code's in HSE06 by −0.020 eV (−2.7%), and in DD-RSH-CAM by +0.030 eV (+5.5%).", "DD-RSH-CAM's share of exact exchange comes from the electronic permittivity in r²SCAN, and wasn't made self-consistent. Fitted to the screening in the random-phase approximation on r²SCAN's bands, its inverse range is 1.21 Å⁻¹.", "The search can still miss a lower structure. In 91 settled defects of a random sample, twelve further random starting structures at each charge that they held lowered the least energy at some Fermi level by over 0.1 eV in 11, in r²SCAN's first supercell. The median of those falls was 0.4 eV (17% of the gap), and the largest 1.9 eV. Counting unstable charges too, 27 of 424 states fell by over 0.1 eV. This record's values include no such further random structures.", "At a charge of −2, the stage with random starts replaced the search's earlier state, for a gain of under 0.5 eV. That earlier state didn't go on to any larger supercell or hybrid, where it could be the lower. ", "To scale any error here, 0.1 eV is 14% of this crystal's gap in HSE06. The tests and other runs of ours that the methods' notes cite mostly used earlier builds of the programs."], "on r²SCAN+rVV10": ["Aligned by the mean electrostatic potential, HSE06's valence-band top lies 0.11 eV below r²SCAN+rVV10's, and its conduction-band bottom 0.09 eV above r²SCAN+rVV10's, whose gap is 0.52 eV with the supercell's settings. Unless it is said below, a deep level stays put while those edges move, so its depth changes by that edge's shift.", "With r²SCAN+rVV10, VASP also relaxed the states that are stable or nearly so in a larger supercell, of 100 atoms whose images lie 14.0 Å apart, and corrected them likewise. That changed their energies by −0.11 eV at −2. In that cell they and the perfect crystal were last relaxed with four k-points in place of one, which by itself changed their energies by up to 0.05 eV. One k-point had distorted the perfect crystal there, by 0.05 Å (root mean square), which the four undid. The first supercell keeps such a distortion, of 0.03 Å in r²SCAN+rVV10, so its structures are less sure. The results include those changes, while the structures are the first cell's. Any other charge takes the change of the nearest one that was repeated. Counting from the valence-band top, the first cell alone gave (0/−1) shallow, under 0.01 eV from the valence-band top by a hydrogen-like model; (−1/−2) shallow, under 0.01 eV from the valence-band top by a hydrogen-like model. A still larger cell might move the formation energy by up to as much again, either way.", "The level (0/−1) is shallow: no deeper state of its hole was found by a search that began in PBEsol, and a hydrogen-like model with a calculated band mass of 0.18 free-electron masses binds it by under 0.01 eV. The level (−1/−2) is shallow: no deeper state of its hole was found by a search that began in PBEsol, and a hydrogen-like model with a calculated band mass of 0.18 free-electron masses binds it by under 0.01 eV.", "At a charge of −2, it has 4 Ge at 2.08 Å, where Te had 6 Ge at 2.81 to 3.23 Å (of which 2 Ge are now 3.73 Å away), and lies 0.6 Å off the site, and one Ge atom has moved 1.3 Å towards the defect's site.", "At a charge of 0 it or the atoms near it can rearrange, but the best such structure that was found misses being stable by 0.67 eV where it comes nearest: it has 4 Ge at 2.04 to 2.11 Å, where Te had 6 Ge at 2.81 to 3.23 Å (of which 2 Ge are now 3.59 to 4.19 Å away), and lies 1.1 Å off the site, and 2 Ge atoms have moved 1.0 to 1.2 Å towards the defect's site.", "The chemical potentials rest on energies at 0 K in r²SCAN+rVV10, by our DFT code, of the elements, the host and any competing phases, each relaxed within its symmetry and searched for lower magnetic states in small cells. Those phases were picked from lists of known and predicted crystals by earlier calculations and learned potentials' estimates, so one may have been missed. Unmeasured cells that seem to be only the host with a little of the guest weren't counted."], "on HSE06": ["Our DFT code then relaxed the perfect cell and three of the defect's structures in HSE06, on the same lattice but without dispersion forces. The perfect cell's atoms moved by up to 0.01 Å, which gained 0.01 eV, and the defect's structures were given the same moves beforehand. The valence-band top and the gap of 0.72 eV are HSE06's by our DFT code for the crystal's own cell, whose atoms were relaxed likewise, but on a k-mesh and with its symmetry kept. That hardly changed the gap.", "At each structure's end our DFT code searched for a lower electronic state, with the net spin free. The atoms were held in that search, so it can miss a state that is lower only once they have moved. For the states that count it found none more than 0.03 eV lower.", "With r²SCAN+rVV10, VASP also relaxed the states that are stable or nearly so in a larger supercell, of 100 atoms whose images lie 14.0 Å apart, and corrected them likewise. That changed their energies by −0.11 eV at −2. In that cell they and the perfect crystal were last relaxed with four k-points in place of one, which by itself changed their energies by up to 0.05 eV. One k-point had distorted the perfect crystal there, by 0.05 Å (root mean square), which the four undid. The first supercell keeps such a distortion, of 0.03 Å in r²SCAN+rVV10, so its structures are less sure. HSE06 wasn't run in that cell, and its energies at those charges are given the same changes. Any other charge takes the change of the nearest one that was repeated.", "As the Fermi level rises through the gap, the defect's charge goes from 0 to −1, then −2. (0/−1) is shallow: no deeper state of its hole was found, and a hydrogen-like model with a calculated band mass of 0.18 free-electron masses binds it by under 0.01 eV. (−1/−2) is shallow: no deeper state of its hole was found, and a hydrogen-like model with a calculated band mass of 0.18 free-electron masses binds it by under 0.01 eV. No positive state was found to be stable in the gap.", "Counting from the valence-band top, the study from r²SCAN+rVV10's energies, in the same gap, has (0/−1) shallow, under 0.01 eV from the valence-band top by a hydrogen-like model; (−1/−2) shallow, under 0.01 eV from the valence-band top by a hydrogen-like model.", "At a charge of −2, it has 4 Ge at 2.07 Å, where Te had 6 Ge at 2.81 to 3.24 Å (of which 2 Ge are now 3.75 Å away), and lies 0.6 Å off the site, and one Ge atom has moved 1.3 Å towards the defect's site.", "At a charge of 0 it can rearrange, but the best such structure that was found misses being stable by 0.50 eV where it comes nearest: it has 4 Ge at 2.05 to 2.10 Å, where Te had 6 Ge at 2.81 to 3.24 Å (of which 2 Ge are now 3.59 to 4.26 Å away), and lies 1.1 Å off the site, and 2 Ge atoms have moved 1.0 to 1.2 Å towards the defect's site.", "The defect's own relaxation in HSE06 gained 0.05 eV at 0, 0.04 eV at −1 and 0.02 eV at −2.", "A shallow level's depth isn't the hybrid's own, since the model takes the mass and permittivity that the study in r²SCAN used."], "on DD-RSH-CAM": ["Our DFT code then relaxed the perfect cell and three of the defect's structures in DD-RSH-CAM, on the same lattice but without dispersion forces. The perfect cell's atoms moved by up to 0.01 Å, which gained 0.01 eV, and the defect's structures were given the same moves beforehand. The valence-band top and the gap of 0.54 eV are DD-RSH-CAM's by our DFT code for the crystal's own cell, whose atoms were relaxed likewise, but on a k-mesh and with its symmetry kept. That narrowed the gap by 0.01 eV. DD-RSH-CAM's share of exact exchange falls from 100% at short range to 3% at long range, which is the inverse of the crystal's electronic permittivity, and is half way between at 0.4 Å.", "At each structure's end our DFT code searched for a lower electronic state, with the net spin free. The atoms were held in that search, so it can miss a state that is lower only once they have moved. For the states that count it found none more than 0.03 eV lower.", "With r²SCAN+rVV10, VASP also relaxed the states that are stable or nearly so in a larger supercell, of 100 atoms whose images lie 14.0 Å apart, and corrected them likewise. That changed their energies by −0.11 eV at −2. In that cell they and the perfect crystal were last relaxed with four k-points in place of one, which by itself changed their energies by up to 0.05 eV. One k-point had distorted the perfect crystal there, by 0.05 Å (root mean square), which the four undid. The first supercell keeps such a distortion, of 0.03 Å in r²SCAN+rVV10, so its structures are less sure. DD-RSH-CAM wasn't run in that cell, and its energies at those charges are given the same changes. Any other charge takes the change of the nearest one that was repeated.", "As the Fermi level rises through the gap, the defect's charge goes from 0 to −1, then −2. (0/−1) is shallow: no deeper state of its hole was found, and a hydrogen-like model with a calculated band mass of 0.18 free-electron masses binds it by under 0.01 eV. (−1/−2) is shallow: no deeper state of its hole was found, and a hydrogen-like model with a calculated band mass of 0.18 free-electron masses binds it by under 0.01 eV. No positive state was found to be stable in the gap.", "Counting from the valence-band top, the study from r²SCAN+rVV10's energies, in HSE06's gap of 0.7 eV, has (0/−1) shallow, under 0.01 eV from the valence-band top by a hydrogen-like model; (−1/−2) shallow, under 0.01 eV from the valence-band top by a hydrogen-like model.", "At a charge of −2, it has 4 Ge at 2.06 to 2.09 Å, where Te had 6 Ge at 2.82 to 3.22 Å (of which 2 Ge are now 3.73 Å away), and lies 0.6 Å off the site, and one Ge atom has moved 1.3 Å towards the defect's site.", "At a charge of 0 it can rearrange, but the best such structure that was found misses being stable by 0.66 eV where it comes nearest: it has 4 Ge at 2.05 to 2.10 Å, where Te had 6 Ge at 2.82 to 3.22 Å (of which 2 Ge are now 3.59 to 4.19 Å away), and lies 1.1 Å off the site, and 2 Ge atoms have moved 1.0 to 1.2 Å towards the defect's site.", "The defect's own relaxation in DD-RSH-CAM gained 0.01 eV at 0, 0.01 eV at −1 and 0.01 eV at −2.", "A shallow level's depth isn't the hybrid's own, since the model takes the mass and permittivity that the study in r²SCAN used."]}, "run_times": ["HSE06 single point, with a search for lower states, in our DFT code (50 atoms): 12 s on one H200.", "HSE06 relaxation, with a search for lower states, in our DFT code, 4 runs (50 atoms): 10 to 26 s each on one H200.", "HSE06 band edges of the host in our DFT code, 2 runs (2 atoms): 11 s each on 16 vCPUs (AMD EPYC).", "HSE06 relaxation of the host's own cell in our DFT code (2 atoms): 12 s on 8 vCPUs (AMD EPYC).", "DD-RSH-CAM single point, with a search for lower states, in our DFT code (50 atoms): 16 s on one H200.", "DD-RSH-CAM relaxation, with a search for lower states, in our DFT code, 4 runs (50 atoms): 16 to 33 s each on one H200.", "DD-RSH-CAM band edges of the host in our DFT code, 2 runs (2 atoms): 9 to 13 s each on 16 vCPUs (AMD EPYC).", "DD-RSH-CAM relaxation of the host's own cell in our DFT code (2 atoms): 9 s on 8 vCPUs (AMD EPYC).", "HSE06 single point of a reference in our DFT code, 2 runs (3 to 4 atoms): 16 to 32 s each on 8 vCPUs (AMD EPYC).", "r²SCAN+rVV10 single point, with a search for lower states, in our DFT code, 2 runs (50 atoms): 38 to 40 s each on 8 vCPUs (AMD EPYC).", "r²SCAN+rVV10 single point of a reference in our DFT code, 2 runs (3 to 4 atoms): 4 to 12 s each on 8 vCPUs (AMD EPYC)."]}